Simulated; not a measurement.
{"formula": "Sc4Pd2AgGa", "space_group": "R-3m", "property": "plasma frequency and Fermi velocity", "method": {"name": "r²SCAN", "program": "The DFT code and BoltzTraP2 26.3.1", "known_error": "In our tests on 28 metals, its plasma frequencies missed the measured ones by 13% in the median and were mostly too high, most of all in the magnets Fe and FeSn, at 1.7 and 2.6 times the measured."}, "notes": ["BoltzTraP2 interpolated the bands from 396 irreducible k-points. The sums over the Fermi surface are at 300 K, without spin–orbit coupling. The plasma frequency is Drude's, unscreened. All electrons are taken to have one mean free path λ, which isn't calculated. Correlations that make electrons heavier are left out."], "structure": {"cell": {"a": 4.713, "c": 23.246}, "sites": [["Sc", "6c", 0, 0, 0.1252], ["Sc", "6c", 0, 0, 0.376], ["Pd", "6c", 0, 0, 0.2475], ["Ag", "3a", 0, 0, 0], ["Ga", "3b", 0, 0, 0.5]], "relaxed_in": "r²SCAN", "starting_structure": "a calculated one from the Alexandria database"}, "values": {"plasma_frequency_eV": 4.46, "rms_fermi_velocity_1e5_m_per_s": 4.82, "resistivity_times_mean_free_path_1e-16_ohm_m2": 12.5, "lowest_plasma_frequency_eV": 4.26, "highest_plasma_frequency_eV": 4.55, "resistivity_times_mean_free_path_along_best_axis_1e-16_ohm_m2": 12.1, "resistivity_times_mean_free_path_along_worst_axis_1e-16_ohm_m2": 13.3}, "ground_state": {"method": "r²SCAN", "program": "dft", "energy_above_hull_meV_per_atom": 27, "magnetic_order": "none"}, "notes_on_the_results": {"notes": ["The plasma frequency is 4.55 eV in the ab plane and 4.26 along c, with a root mean square of 4.46. On their own k-mesh, these sums have 0.61 states per eV and atom at the Fermi level.", "The resistivity times λ is 12.1 × 10⁻¹⁶ Ω m² in the ab plane and 13.3 along c, with a harmonic mean of 12.5."]}, "run_times": {"this_property": ["r²SCAN single point with band energies, 2 runs (8 atoms, 338 k-points): 15 s (bands at 58 k-points) and 20 s (bands at 144 k-points) on 4 vCPUs (AMD EPYC).", "r²SCAN single point with band energies, 3 runs (8 atoms, 338 k-points): from 13 s (bands at 320 k-points) to 16 s (bands at 396 k-points) on 16 vCPUs (AMD EPYC), summing to 44 s.", "BoltzTraP2, band interpolation and Boltzmann transport, 3 runs (8 atoms, 5 bands): from 6 s (58 irreducible k-points) to 8 s (396 irreducible k-points) on 4 vCPUs (AMD EPYC), summing to 21 s.", "Together these used 15 vCPU-minutes."]}}